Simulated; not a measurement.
{"what": "The least recoil energy that knocks ZnBr off a surface, as in sputtering and in the ion step of plasma atomic layer etching", "surface": "bare amorphous InGaZnO₄, then modified (O replaced by 2 Br: 1 in the cell, or 0.9 per nm²)", "kick": "It's given to the group ZnBr, led by its Zn, with ligands that it shared with its neighbours, along the outward normal. All its atoms get the same velocity, whereas a real collision usually hits one. Of a recoil of the Zn alone, only 45% would be the motion of the group as a whole, so its threshold could be quite different.", "series": "Other records change the material, its ending, the modifier, its coverage, the kicked atoms or the angle.", "method": "Born–Oppenheimer molecular dynamics in plane-wave PAW DFT, with r²SCAN in VASP, a cutoff of 400 eV and no dipole correction. It has Γ alone, Gaussian smearing of 0.08 eV, whose free energy it follows, and the PAW files Br, Ga_d, H, In_d, O and Zn.", "search": "The kicked atoms are given one common velocity, and the rest start still, at 0 K. Velocity Verlet moves them on VASP's forces, with no thermostat and a time step that keeps each move under about 0.1 Å. As bonds stretch, the electrons are solved again from spin-polarised starts, and a lower state is taken. A trial near the threshold then goes back to about where that state became the lower. The energy that it still gains is added to the outward motion of the kicked atoms and their ligands. A trial ends once the leading atom has turned back, or has come clear, with whatever it carries, by 2.5 Å more than the covalent radii's sum and at least 4 Å, or by 0.8 Å less once it's over the whole slab and pulled by under 0.2 eV/Å. One that does neither in 1.6 ps or 700 steps, or that nears the slab's next image, counts as not leaving. One that is clear counts as leaving if it has energy to spare. That is its kinetic energy along the normal, less the binding that remains and the numerical drift of the total energy, of which a hot molecule, or one with atoms that weren't kicked, is charged only its rise's share. The binding comes from the slab and the fragment calculated apart, each neutral and as it stands. Kicks are tried until one that takes it off and one that doesn't lie within 6%. That assumes that a stronger kick never does less, which can fail where the atom runs into others or can take them with it. Where that seemed likely, a weaker kick was tried too.", "limits": "This is one site and one direction, and counts only the first flight. What leaves is taken to be neutral, and the electrons stay in their lowest state that was found. Their total spin is free to change, which a real flight may be too quick for, and would then cost more. There are no vibrations, which would spread the threshold, and no spin–orbit coupling, which would lower it for a heavy open-shell atom. It isn't the ion energy at which sputtering begins, since an ion passes on only part of its energy, and that has to be turned outwards.", "check_against_measurements": "Three thresholds in r²SCAN were checked against electron-beam damage. A threshold's largest part is the energy to free an atom, which was checked by 24 elements' cohesive energies, without zero-point or spin–orbit terms. In r²SCAN those are a mean of 0.36 eV (6%) off, and the differences between elements 0.51 eV (25%), of which 94% have the right sign. The three thresholds meet the marks that were set beforehand, and those differences miss theirs, of 20%. Neither check has a surface of this sort, so it's unchecked.", "slab": "Ga₁₂In₁₂Zn₁₂Br₂H₆O₅₀, over 116 Å². The slab was cut from a glass that the learned potential PET-MAD-S 1.6 quenched from the melt, and that r²SCAN+rVV10 relaxed to zero stress. Its lower part is held, and carries three split water molecules. That potential placed the water, and annealed the slab, and r²SCAN+rVV10 then chose among several forms. Of the surface before its modification: This is one patch of 1.2 nm² of one glass, whose sites differ from each other and from other patches'. The modified layer is the lowest, in r²SCAN+rVV10 in our DFT code, of those that learned potentials proposed after 5,340 trial structures. A plasma leaves a layer that is less ordered, and often thicker. Its lattice is r²SCAN+rVV10's, from our DFT code. Its free atoms were relaxed in r²SCAN in VASP, to a largest force of 0.04 eV/Å.", "threshold_in_r²SCAN": {"eV": 11.9, "between_eV": [11.92, 12.58], "found": "where the spare energy vanishes, by interpolation", "the_Zn_leaves_just_above_it_as": "ZnBr", "ratio_to_the_frozen_removal_energy": 1.81, "note": "After a kick of 11.92 eV, ZnBr comes clear, but too slowly along the normal to get away. It then still has 1.7 eV of sideways motion, and wasn't followed further, so it might bounce off, and a kick under this threshold remove it in the end."}, "the_kicked_atoms": {"about": "In r²SCAN, before the kick. Bonds are judged by distance, up to 1.25 times the covalent radii's sum, but none is counted between a compound's cations, and only one for an H on a non-metal. Bader's charges scatter by about 0.1 e between like atoms.", "kicked_mass_Da": 145.3, "depth_of_the_Zn_under_the_highest_atom_Å": 1.53, "bonds_to_the_rest_Å": {"Zn–O": [1.85, 1.98], "Zn–Br": [2.6], "Br–Zn": [2.43]}, "bonds_within_the_group_Å": {"Zn–Br": [2.41]}, "Bader_charges_e": {"the_kicked_Zn": 1.18, "the_whole_group": 0.68, "mean_of_the_atoms_that_hold_it": {"Br": -0.53, "O": -1.27, "Zn": 1.23}}, "the_slab's_gap_on_these_k_points_eV": 1.95}, "frozen_removal_energy": {"about": "The energy to take the kicked atoms far away with every atom frozen, theirs and the slab's, as single points on the r²SCAN structure. The slab and the free atoms are each neutral, and each the lowest that a few starting spins led to. The other methods start from r²SCAN's electronic states, and only rVV10 has long-range dispersion. Nothing relaxes, so it's more than a desorption energy.", "eV": {"r²SCAN": 6.6, "r²SCAN+rVV10": 6.91, "PBEsol": 6.41, "RPBE": 4.88, "HSE06": 6.46}, "the_methods": "agree that it costs energy", "spread_eV": 2.03, "spread_%_of_r²SCAN's": 30.8, "moments_in_r²SCAN_μB": {"free ZnBr": 1, "the slab that is left": 0.98}}, "trials_in_r²SCAN": [{"kick_eV": 9.54, "outcome": "the Zn turned back", "after_fs": 258, "steps_calculated": 89, "highest_rise_of_the_group's_centre_Å": 4.03, "drift_of_the_total_energy_%_of_the_kick": 2.6}, {"kick_eV": 11.92, "outcome": "ZnBr comes clear, but would fall back", "after_fs": 271, "steps_calculated": 96, "highest_rise_of_the_group's_centre_Å": 5.25, "kinetic_energy_along_the_normal_eV": 0.26, "binding_that_remains_eV": 0.25, "spare_eV": -0.06, "gained_by_changes_of_spin_state_eV": 0.01, "drift_of_the_total_energy_%_of_the_kick": 0.9}, {"kick_eV": 12.58, "outcome": "ZnBr leaves", "after_fs": 190, "steps_calculated": 76, "highest_rise_of_the_group's_centre_Å": 5.08, "kinetic_energy_along_the_normal_eV": 1.86, "binding_that_remains_eV": 0.34, "spare_eV": 1.41, "gained_by_changes_of_spin_state_eV": 0.02, "drift_of_the_total_energy_%_of_the_kick": 1.2}], "the_slowest_flight_that_left": {"about": "In r²SCAN, after the kick of 12.58 eV. The rise, the kinetic energy and the pull are along the normal, for the centre of mass of the kicked atoms with any ligands that hung on them, less any that have broken away. Their moment is that within the PAW spheres, which hold only part of it.", "columns": ["fs", "rise_Å", "kinetic_energy_eV", "the_cell's_potential_energy_eV", "pull_back_eV_per_Å", "moment_μB"], "rows": [[14.11, 0.57, 11.79, 0.75, 1.9, 0.0], [25.51, 1.01, 10.83, 1.58, 2.38, 0.0], [39.84, 1.54, 9.56, 2.6, 2.61, 0.0], [55.27, 2.07, 8.18, 3.49, 2.66, 0.0], [71.54, 2.58, 6.81, 4.25, 2.8, 0.0], [88.47, 3.06, 5.52, 4.69, 2.57, 0.0], [106.15, 3.52, 4.36, 5.46, 2.49, 0.0], [130.15, 4.05, 3.07, 6.54, 2.2, 0.0], [157.14, 4.54, 2.18, 7.53, 1.23, 0.23], [187.14, 5.03, 1.88, 7.69, 0.34, 0.36]], "hardest_pull_eV_per_Å": 2.8, "at_a_rise_of_Å": 2.58, "as_ZnBr_comes_clear": {"angle_from_the_normal_deg": 40, "kinetic_energy_of_its_sideways_motion_eV": 1.35, "kinetic_energy_of_its_rotation_and_vibration_eV": 0.76, "kinetic_energy_of_the_slab_eV": 1.07, "largest_move_of_an_atom_of_the_slab_Å": 0.97}}, "tests_of_the_method": {"The frozen removal energy in r²SCAN on a shifted 2×2 mesh": {"eV": 6.62, "difference_eV": 0.02, "difference_%": 0.2}}, "structure": {"about": "In Å, with atoms counted from 0.", "cell": [[10.829, 0.0, 0.0], [0.318, 10.751, 0.0], [0.0, 0.0, 26.0]], "symbols": ["O", "O", "Zn", "Zn", "O", "In", "In", "O", "O", "O", "Zn", "O", "O", "In", "Ga", "Ga", "O", "O", "O", "O", "O", "Zn", "O", "In", "In", "O", "O", "O", "O", "In", "O", "In", "Zn", "O", "Ga", "Zn", "In", "O", "Zn", "O", "O", "H", "H", "O", "H", "H", "O", "H", "H", "In", "O", "O", "O", "O", "Ga", "O", "O", "Zn", "O", "O", "Ga", "O", "O", "O", "O", "Ga", "Ga", "In", "Zn", "Zn", "In", "In", "Ga", "O", "O", "O", "O", "Ga", "O", "O", "Zn", "O", "Zn", "O", "O", "O", "O", "Ga", "O", "Ga", "Ga", "O", "Br", "Br"], "positions": [[8.868, 9.608, 3.05], [4.489, 2.702, 5.114], [3.717, 7.121, 3.902], [6.086, 3.032, 4.03], [6.423, 4.947, 3.963], [3.377, 4.463, 5.578], [2.622, 1.39, 5.402], [1.716, 3.176, 5.243], [3.888, 10.652, 4.162], [0.259, 7.92, 5.051], [0.766, 6.134, 4.088], [2.601, 5.678, 4.016], [10.501, 5.272, 5.447], [7.698, 0.346, 4.124], [4.83, 9.322, 5.173], [9.493, 8.29, 4.071], [5.386, 7.717, 4.442], [3.435, 8.628, 6.243], [8.09, 4.944, 6.619], [6.345, 10.305, 5.376], [8.415, 7.617, 5.45], [1.709, 9.127, 5.236], [9.246, 10.39, 5.787], [6.727, 6.307, 5.645], [10.23, 7.105, 6.838], [7.258, 2.042, 5.269], [2.184, 5.177, 7.183], [3.678, 0.929, 7.12], [9.913, 2.411, 6.734], [0.573, 3.853, 6.89], [4.987, 5.459, 6.582], [7.68, 9.351, 6.783], [4.381, 7.154, 7.381], [0.994, 0.127, 5.881], [10.218, 0.599, 6.681], [8.079, 2.971, 6.749], [5.629, 1.426, 6.6], [6.286, 7.765, 7.385], [2.419, 8.978, 7.968], [6.467, 2.804, 7.964], [10.09, 6.826, 2.95], [9.985, 6.903, 2.0], [9.552, 5.044, 5.396], [6.706, 1.677, 2.732], [6.159, 1.301, 2.038], [6.772, 5.285, 3.134], [2.513, 8.651, 3.381], [1.832, 8.44, 2.737], [3.297, 10.146, 3.561], [2.37, 5.407, 9.243], [0.614, 8.405, 8.021], [3.262, 7.342, 8.946], [10.44, 5.521, 8.195], [7.178, 5.693, 9.178], [10.205, 9.225, 9.139], [8.835, 8.291, 8.189], [6.581, 0.07, 8.019], [5.714, 4.569, 8.308], [2.946, 10.201, 9.364], [1.507, 2.424, 8.379], [2.948, 1.28, 8.837], [10.011, 0.26, 8.535], [4.259, 4.554, 9.602], [4.402, 1.656, 9.917], [9.008, 3.387, 9.279], [8.704, 4.987, 8.424], [7.219, 7.548, 9.125], [6.478, 1.186, 9.696], [4.107, 8.678, 10.075], [9.105, 0.249, 11.898], [1.948, 3.075, 12.242], [10.662, 2.025, 9.613], [4.709, 3.279, 10.869], [7.312, 7.822, 12.978], [8.48, 7.864, 10.601], [1.48, 1.52, 10.933], [10.375, 6.846, 12.644], [8.313, 3.402, 11.04], [7.605, 10.703, 11.285], [1.218, 4.726, 10.821], [0.262, 8.544, 12.494], [9.486, 2.022, 11.396], [1.791, 10.399, 10.963], [3.905, 3.324, 12.454], [6.565, 2.914, 10.948], [5.957, 8.521, 10.192], [8.887, 4.96, 11.822], [8.55, 6.774, 12.151], [0.525, 3.886, 13.393], [7.167, 8.954, 11.553], [10.793, 5.099, 12.202], [10.769, 9.651, 10.883], [2.859, 8.683, 12.406], [-0.526, 10.233, 14.027]], "held_atoms": [0, 1, 2, 3, 4, 5, 6, 7, 8, 9, 10, 11, 12, 13, 14, 15, 16, 17, 18, 19, 20, 21, 22, 23, 24, 25, 26, 27, 28, 29, 30, 31, 32, 33, 34, 35, 36, 37, 38, 39, 40, 41, 42, 43, 44, 45, 46, 47, 48], "kicked_atoms": [80, 93], "direction_of_the_kick": [0, 0, 1], "moves_of_over_0.2_Å_by_the_end_of_the_trial_at_12.58_eV": {"O 55": [-0.05, 0.06, 0.19], "O 64": [0.17, 0.18, 0.19], "In 67": [0.01, 0.21, -0.05], "Zn 68": [-0.04, -0.04, 0.21], "Zn 69": [-0.17, 0.18, -0.63], "In 70": [-0.14, 0.21, -0.04], "O 73": [0.32, 0.68, 0.39], "O 74": [-0.03, -0.06, 0.38], "O 75": [-0.12, 0.03, 0.21], "O 76": [0.15, 0.26, 0.92], "Ga 77": [0.19, 0.41, 0.24], "O 78": [-0.2, 0.08, -0.15], "O 79": [0.25, 0.4, 0.42], "Zn 80": [-1.43, -0.91, 4.85], "O 81": [-0.05, 0.15, 0.13], "O 84": [0.16, 0.29, -0.03], "O 85": [0.0, -0.16, 0.17], "O 86": [0.24, 0.23, 0.52], "Ga 87": [0.28, 0.45, 0.63], "O 88": [0.45, 0.21, 0.46], "Ga 90": [0.2, 0.36, 0.88], "Br 93": [0.45, -1.9, 5.26]}}, "run_times": ["r²SCAN relaxation in VASP (94 atoms): 1,462 s on 16 vCPUs (Intel Xeon).", "single point in VASP (r²SCAN), 6 runs (92 to 94 atoms): 340 to 3,199 s each on 16 vCPUs (AMD EPYC, Intel Xeon).", "single points of a free atom or molecule in VASP, in several spin states (r²SCAN), 3 runs (2 atoms): 54 to 70 s each on 16 vCPUs (AMD EPYC).", "a leg of a r²SCAN trajectory in VASP, 15 runs (94 atoms): 2,846 to 8,381 s each on 16 vCPUs (AMD EPYC, Intel Xeon).", "single points in VASP (r²SCAN, r²SCAN+rVV10, PBEsol, RPBE), 2 runs (92 to 94 atoms): 346 to 1,643 s each on 16 vCPUs (AMD EPYC, Intel Xeon).", "single points of a free atom or molecule in VASP, in several spin states (r²SCAN, r²SCAN+rVV10, PBEsol, RPBE) (2 atoms): 89 s on 16 vCPUs (AMD EPYC).", "r²SCAN single point in VASP, with Bader's charges by critic2 (94 atoms): 270 s on 16 vCPUs (AMD EPYC).", "single points in VASP (r²SCAN, HSE06), 2 runs (92 to 94 atoms): 1,138 to 3,127 s each on 16 vCPUs (AMD EPYC).", "single points of a free atom or molecule in VASP, in several spin states (r²SCAN, HSE06) (2 atoms): 67 s on 16 vCPUs (Intel Xeon)."]}